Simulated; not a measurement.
{"step": "Mo(N(CH3)2)4* → Mo(N(CH3)2)3* + N(CH3)2*", "covered_by": "N(CH3)2*, 3 in the cell, or 1.7 a nm²", "face": "Mo(110)", "about": "Part of a network of reactions for the thermal atomic layer deposition of Mo on itself. The slab was cut from the crystal at rev-vdW-DF2's lattice (a = 3.149 Å), and is 6.7 Å thick, with its lowest 50% of atoms held. In rev-vdW-DF2's tests of this slab with Cl, CO and an adatom, a finer k-mesh than the energies' moved an energy of adsorption by up to 0.03 eV (1.5%), a wider cell (where the site was the same) by 0.02 eV (0.8%), and more held layers by 0.02 eV (0.9%), where the percentages are of those energies' mean size. ", "method": "Plane-wave PAW DFT in our DFT code. rev-vdW-DF2 made the structures and vibrations, from starts that learned potentials proposed, and r²SCAN+rVV10, optB88-vdW and RPBE are single points on those structures. optB88-vdW is close kin to rev-vdW-DF2, so their agreement shows little. RPBE has no dispersion, so it binds large fragments too weakly, to the slab and to each other. A star marks what is adsorbed. Energies are electronic, with no zero-point energy unless they say so. PET-MAD ran with D3 dispersion. The slab is Mo100, with its lowest 50 atoms held, in a cell of 1.75 nm² by 25 Å, with a dipole correction. Its k-mesh is 2×2 shifted for structures and 3×3 for energies, which are extrapolated from a Gaussian smearing of 0.2 eV. Each energy had a search for lower electronic states. rev-vdW-DF2's also tested for a magnet, and the other methods have spin only where it found one. In a bond or a structure the slab's atoms are marked (s) and the layer's (l), and z is from the slab's highest atom under the layer alone. Atoms count as bonded within 1.22 times the sum of their covalent radii plus 0.1 Å, and hollows of different stacking aren't told apart. Wavenumbers are with the slab held still, so by the reduced mass the stretch of a bond to one of its atoms is too low, by up to about half where that atom is much the lighter. The layer is held still too, so the stretch of a heavy atom's bond to one of its light atoms can be several times too low. The layer's copies are spectators, and whatever the equation names is added to them. Every structure has that same count, which stay whole on the slab but are arranged anew, and its energy is taken against the layer alone, as its own search arranged it, which needn't be the lowest way. What is added can squeeze the spectators into the rest of a small cell, which can cost more than on a wide face at this coverage. Only a metal atom that is added, bare or in a complex, may bond to spectators, and not if one of its ligands is their like. Any other bond to one counts as another species, and so as another step. Whether such a layer would form, or last at a process's temperature, isn't tested here. Each reactant and product is at its lowest found, in a cell of its own with the whole layer. But Mo(N(CH3)2)4* was sought by landing the free molecule, so a lower form may lie behind a barrier. A path may pass through such a form, and the values still count from the given one.", "the_layer_alone_in_rev-vdW-DF2": {"copies_by_their_bonds": {"N to 2 Mo": 3}}, "search": "The learned potential PET-MAD began 18 scans and 40 guesses with the bonds half made, tried tops in 64 further arrangements of the spectators, and refined the lowest. DFT tried 2 of its lowest paths, and a lower one may exist. Moves between sites, of the spectators too, are taken to be faster than the step.", "known_errors": ["Against 15 barriers of small molecules on Ru, Rh, Ir and NiAl, derived from measurements (three are those of functionals that match molecular beams, one of them RPBE), the mean absolute error was 0.41 eV (46% of the mean size) in rev-vdW-DF2, 0.50 (55%) in r²SCAN+rVV10, 0.35 (39%) in optB88-vdW and 0.16 (18%) in RPBE. On average rev-vdW-DF2 put the 7 from the gas 0.56 eV (77%) too low, the 5 splittings on the surface 0.29 eV (31%) too low and the 3 recombinations 0.28 eV (22%) too high. In rev-vdW-DF2, 29 differences between them of over 0.2 eV (0.87 on average) were 58% off, and 86% had the right sign. So rev-vdW-DF2 missed our pass mark (0.2 eV and 25%, with differences under 50% off and 85% right in sign). RPBE met it. Trends between faces are barely tested. No measured case had a halogen, a precursor or a large ligand, or was on Mo or a silicide.", "In all 26 whole reactions that were checked against tabulated enthalpies (of metal halides, carbonyls and RuO₄), all four methods put the way from the gaseous precursor to the film too far uphill, by a mean 1.6 to 1.9 eV a molecule (47% to 57% of the mean size). Their spread doesn't show this error, and how it's shared among the steps is unknown.", "That check is of clean faces. Among spectators only two values were checked, water's binding among O on Ru and CO's barrier to burning among O on Rh (with 0.44 of a layer, against the measured 0.5), and the mean absolute error was 0.18 eV (20% of the mean size) in rev-vdW-DF2, 0.33 (37%) in r²SCAN+rVV10, 0.18 (21%) in optB88-vdW and 0.27 (30%) in RPBE. These are too few for a pass.", "A lower arrangement may exist. A fragment that is no step's reactant has seldom had such a start.", "Of 161 random states and tops on covered faces, a search twice as long from another seed found one lower by over 0.1 eV for 29 (18%), by 1.12 eV at most, and only a higher one for 25. It found one for 1 of the 2 that had none.", "In 14 random cases with no spin in the narrower cells, VASP's r²SCAN+rVV10 gave the saddles' heights over their two ends within 0.008 eV of this program's on average (1.0% of their mean size), and 0.04 eV at worst."], "outcome": "The top is a saddle that was converged on DFT's forces, with a negative curvature along its mode. DFT relaxations from its two sides gave the structures before and after it. Those could stop at 0.05 eV/Å, so either may be a shelf and no true minimum.", "top_above_the_reactants_eV": {"covered": {"rev-vdW-DF2": 0.07, "r²SCAN+rVV10": 0.06, "optB88-vdW": 0.06, "RPBE": -0.01, "range": "0.08 eV, of values near zero (0.01 eV without RPBE)"}, "clean": {"rev-vdW-DF2": 0.05, "r²SCAN+rVV10": 0.05, "optB88-vdW": 0.04, "RPBE": -0.04}}, "top_above_the_free_molecule_eV": {"covered": {"rev-vdW-DF2": -3.56, "r²SCAN+rVV10": -3.92, "optB88-vdW": -3.63, "RPBE": 0.22, "range": "4.14 eV, 146% of their mean size (0.36 eV without RPBE)", "signs": "differ, but only by RPBE's"}, "clean": {"rev-vdW-DF2": -3.96, "r²SCAN+rVV10": -4.35, "optB88-vdW": -3.94, "RPBE": -0.52}}, "rise_of_the_top_from_the_clean_face_eV": {"rev-vdW-DF2": 0.4, "r²SCAN+rVV10": 0.43, "optB88-vdW": 0.31, "RPBE": 0.74, "range": "0.43 eV, 91% of their mean size (0.12 eV without RPBE)", "signs": "agree"}, "entrance": "PET-MAD pressed the molecule through the layer onto the slab and lifted it off in several ways, and DFT relaxed only the highest point of the lowest one or two, with the height of its centre held and springs that keep its bonds from stretching far, which can raise it. A point whose layer then moved by over 0.8 Å is passed over, so the easiest way in may be lower. It lay 5.1 Å from the slab, and at -0.32 eV against the free molecule in rev-vdW-DF2. So no clear barrier over the gas was seen, but the potential may hide one further in. The layer moved by up to 0.3 Å in that relaxation, so a point further in may lie higher.", "rates": {"about": "By transition-state theory, at kT/h over the highest in free energy of the top and the two sides, with no tunnelling, diffusion or count of equivalent paths. Where two fragments meet, a constant is per site, and is to be multiplied by both coverages. The adsorbate's atoms vibrate harmonically on a rigid slab, with imaginary modes and those under 50 cm⁻¹ raised to that, which understates the entropy of what is loosely bound. They leave out the layer's own vibrations and the entropy of its arrangements. The products apart have no energy here, so no rise to them is counted.", "°C": [200, 300, 400], "forward": {"rev-vdW-DF2_zero_point_change_to_the_top_eV": -0.02, "rev-vdW-DF2_prefactor_over_the_top_at_300_°C_per_s": "6.2e+12", "log10_rate_constant_per_s": {"rev-vdW-DF2": [12.2, 12.3, 12.4], "r²SCAN+rVV10": [12.3, 12.4, 12.5], "optB88-vdW": [12.3, 12.4, 12.5], "RPBE": [13.0, 13.0, 13.0], "range": [0.8, 0.7, 0.6], "range_without_RPBE": [0.1, 0.1, 0.1]}}, "from_the_gas": {"about": "Of an ideal gas that is trapped at every collision, and then either leaves or takes this step, on 15 sites a nm². It assumes a free way to where the path begins, which may be a ready hole in the layer, so the real chance may be orders of magnitude lower.", "collisions_per_site_and_s_at_10_Pa": [4900.0, 4400.0, 4100.0], "log10_chance_per_collision_if_the_way_in_is_free": {"rev-vdW-DF2": [0.0, 0.0, 0.0], "r²SCAN+rVV10": [0.0, 0.0, 0.0], "optB88-vdW": [0.0, 0.0, 0.0], "RPBE": [-11.5, -11.0, -10.7], "range": [11.5, 11.0, 10.7], "range_without_RPBE": [0.0, 0.0, 0.0]}}}, "in_rev-vdW-DF2": {"apart": {"Mo(N(CH3)2)4*": "Mo to 4 Mo; N to 1 Mo (×3)"}, "along_the_path": {"before": {"eV_against_the_top_on_the_structures_mesh": -0.05, "parting_Mo1–N6_Å": 2.38, "bonded": "Mo to 4 Mo; N to 1 Mo (×3)"}, "top": {"eV_against_the_top_on_the_structures_mesh": 0.0, "parting_Mo1–N6_Å": 2.86, "bonded": "Mo to 4 Mo; N to 1 Mo (×3)"}, "after": {"eV_against_the_top_on_the_structures_mesh": -0.73, "parting_Mo1–N6_Å": 4.04, "bonded": "Mo to 4 Mo; N to 2 Mo; N to 1 Mo (×2)"}}, "at_the_top": {"bonds_to_the_slab_Å": {"Mo1–Mo(s)": [2.51, 2.86, 2.94, 3.15], "N6–Mo(s)": [2.1], "N24–Mo(s)": [2.2], "N33–Mo(s)": [2.23]}, "own_bonds_Å": {"C2–N6": 1.46, "N6–C7": 1.47, "Mo1–N15": 2.01, "C11–N15": 1.45, "N15–C16": 1.44, "Mo1–N24": 2.16, "C20–N24": 1.46, "N24–C25": 1.47, "Mo1–N33": 2.17, "C29–N33": 1.48, "N33–C34": 1.47}, "bader_charge_e": -1.01, "bader_charges_e": {"Mo1": 1.08, "C2": 0.31, "N6": -1.07, "C7": 0.29, "C11": 0.33, "N15": -1.06, "C16": 0.34, "C20": 0.28, "N24": -1.09, "C25": 0.28, "C29": 0.3, "N33": -1.07, "C34": 0.28}, "work_function_eV": {"the_layer_alone": 3.85, "with_it": 3.16}, "wavenumbers_cm-1": "64i 51 56 66 74 80 93 124 138 148 154 169 179 184 198 205 206 219 222 232 236 255 257 271 284 294 311 328 336 364 400 421 433 473 476 505 512 514 540 898 902 908 927 978 980 997 1037 1047 1053 1055 1057 1072 1083 1086 1095 1101 1105 1106 1149 1159 1162 1165 1219 1329 1336 1351 1370 1370 1375 1378 1388 1391 1394 1398 1401 1404 1417 1420 1421 1422 1426 1432 1434 1440 1449 1460 1494 2704 2740 2770 2820 2820 2823 2826 2831 2845 2852 2862 2863 2867 2868 2869 2872 2883 2896 2913 2937 2953 3006 3110 3168", "to_the_nearest_spectators_Å": ["H18–H(l) 2.17", "H32–H(l) 2.19", "H10–H(l) 2.28"], "structure_Å": "Mo1 0.00 0.00 2.13; C2 3.33 -0.64 2.70; H3 3.19 0.37 2.28; H4 3.23 -0.57 3.80; H5 4.38 -0.97 2.49; N6 2.37 -1.60 2.14; C7 2.64 -2.86 2.84; H8 2.38 -2.80 3.92; H9 2.09 -3.71 2.39; H10 3.72 -3.10 2.76; C11 0.63 0.23 4.95; H12 0.12 0.94 5.63; H13 1.53 -0.15 5.48; H14 -0.05 -0.63 4.81; N15 0.97 0.84 3.68; C16 1.85 1.97 3.85; H17 1.37 2.78 4.44; H18 2.13 2.38 2.87; H19 2.77 1.69 4.39; C20 -2.65 -1.78 2.57; H21 -3.24 -1.03 1.99; H22 -3.08 -2.79 2.43; H23 -2.78 -1.51 3.64; N24 -1.24 -1.77 2.17; C25 -0.63 -2.87 2.92; H26 0.43 -2.96 2.68; H27 -1.13 -3.83 2.65; H28 -0.74 -2.73 4.01; C29 -2.67 1.34 3.21; H30 -2.29 1.14 4.23; H31 -3.26 2.27 3.24; H32 -3.35 0.54 2.91; N33 -1.56 1.50 2.25; C34 -1.00 2.83 2.58; H35 -0.76 2.90 3.67; H36 -0.03 3.01 2.06; H37 -1.73 3.63 2.35; Mo(s) -0.93 -1.66 -0.01; Mo(s) -1.83 1.05 0.09; Mo(s) 1.83 -1.57 0.11; Mo(s) 0.88 0.92 -0.03; H(l) 3.07 4.18 2.12; H(l) -5.31 -0.30 3.38; H(l) 4.47 -5.18 3.34"}}, "notes": ["Where a top lies below the reactants or the products, the barrier is only the rise to the higher of those.", "In RPBE the reactant lies above the free molecule at this structure, so barriers and rates from that state mean little there."], "doubts": ["Some of these results are doubtful; see the notes after them."], "notes_on_the_results": {"doubts": ["In rev-vdW-DF2 1 of 4 starts of Mo(N(CH3)2)4* on the clean face didn't stay as they were. The lowest of those became Mo(N(CH3)2)3* + N(CH3)2*, 0.15 eV above the given state, which may be short-lived."]}, "run_times": ["a search for a fragment's layers with the learned potential PET-MAD (217 atoms): 5,768 s on 16 vCPUs (AMD EPYC).", "anneals by molecular dynamics, and relaxations with a learned potential, and not DFT (127 atoms): 140 s on one shared H100.", "relaxations with a learned potential, and not DFT (127 atoms): 2 s on one shared H100.", "rev-vdW-DF2 relaxation of a slab in our DFT code, 4 runs (127 atoms): 183 to 674 s each on 16 vCPUs (AMD EPYC, Intel Xeon).", "rev-vdW-DF2 single point on a slab in our DFT code, with a search for lower electronic states, 2 runs (127 atoms): 65 to 1,204 s each on 16 vCPUs (AMD EPYC, Intel Xeon).", "a search for a fragment's poses with the learned potential PET-MAD (137 atoms): 849 s on 16 vCPUs (AMD EPYC).", "a search for a step's saddles with the learned potential PET-MAD, 2 runs (137 to 164 atoms): 1,528 to 1,965 s each on 16 vCPUs (AMD EPYC, Intel Xeon).", "a search for a fragment's poses among spectators with the learned potential PET-MAD (164 atoms): 2,399 s on 16 vCPUs (AMD EPYC).", "rev-vdW-DF2 search for a saddle and its ends in our DFT code, with the learned potential PET-MAD choosing the steps (164 atoms): 1,599 s on 16 vCPUs (AMD EPYC).", "r²SCAN+rVV10 single point on a slab in our DFT code, with a search for lower electronic states, 2 runs (127 to 164 atoms): 257 to 431 s each on 16 vCPUs (AMD EPYC).", "optB88-vdW single point on a slab in our DFT code, with a search for lower electronic states, 2 runs (127 to 164 atoms): 238 to 246 s each on 16 vCPUs (Intel Xeon).", "RPBE single point on a slab in our DFT code, with a search for lower electronic states, 2 runs (127 to 164 atoms): 202 to 242 s each on 16 vCPUs (Intel Xeon).", "a run of our DFT code that needed more memory (164 atoms): 315 s on 16 vCPUs (AMD EPYC).", "rev-vdW-DF2 single point on a slab in our DFT code, with a search for lower electronic states (164 atoms): 1,261 s on 32 vCPUs (Intel Xeon).", "rev-vdW-DF2 force constants of an adsorbate by finite differences in our DFT code, 7 runs (164 atoms): 1,067 to 2,560 s each on 16 vCPUs (AMD EPYC, Intel Xeon)."]}